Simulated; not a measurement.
{"formula": "Ca3Ga2P4", "space_group": "Pnnm", "property": "relaxed structure and formation energy", "method": {"name": "r²SCAN", "program": "dft", "known_error": "On compounds other than oxides and halides in our tests, it missed measured formation enthalpies by 0.06 eV per atom and volumes by 1.6% on average. Its competing phases and elements may have used one too. Put on one zero, their energies agreed within 0.13 meV per atom in nine of ten, but about one magnetic run in fifty ended in another state."}, "notes": ["A learned potential took the relaxation's first steps, and DFT finished it. No distortion of lower symmetry was looked for, except any that an order of spins or orbitals brings, so the crystal may be unstable against one.", "The hull is built from a list of measured and predicted phases of these elements, in the same method. Most of those were relaxed by a learned potential and then loosely by DFT, which in a few left the potential's cell as it was.", "A label such as Ca1 counts that element's sites, in the structure's order.", "The formation energy is relative to fcc Ca, α-Ga and black P (measured enthalpies usually start from red P or else from white P, which lies higher)."], "values": {"formation_energy_eV_per_atom": -1.054, "energy_above_hull_meV_per_atom": 0, "cohesive_energy_eV_per_atom": 3.88, "band_gap_eV": 0.95, "gap_is_direct": true, "least_direct_gap_eV": 0.95, "density_g_per_cm3": 3.21, "volume_Å3_per_atom": 22.07, "magnetic_order": "none", "dimensions_of_bonding": 3, "is_polar": false, "nearest_neighbours_Å": {"Ga–P": 2.37, "Ca–P": 2.83}, "neighbours": {"Ca1": "6 P (4 at 2.83 and 2 at 2.99 Å) [CaP₆ octahedron]", "Ca2": "6 P (5 at 2.85 to 3.05 and 1 at 3.51 Å) and 3 Ga (2 at 3.46 and 1 at 3.48 Å) [CaP₆ octahedron, uneven bonds, angles 82 to 102°]", "Ga": "4 P (1 at 2.37, 1 at 2.40 and 2 at 2.46 Å) [GaP₄ tetrahedron, angles 99 to 113°]", "P1": "2 Ga at 2.37 and 2.40 Å (81° apart) and 4 Ca (2 at 2.83 and 2 at 2.85 Å)", "P2": "2 Ga at 2.46 Å (109° apart) and 5 Ca (4 at 2.93 to 3.05 and 1 at 3.51 Å)"}, "shortest_distances_of_other_pairs_Å": {"Ga–Ga": 3.11, "Ca–Ga": 3.38, "Ca–Ca": 3.54}, "lowest_mixture_of_other_formulas": [{"formula": "Ca3GaP3", "space_group": "Pnma", "share_of_atoms": 0.778, "formation_energy_eV_per_atom": -1.196, "structure_is_by_analogy": true}, {"formula": "GaP", "space_group": "F-43m", "share_of_atoms": 0.222, "formation_energy_eV_per_atom": -0.526, "structure_is_from": "the Materials Project"}], "energy_above_that_mixture_meV_per_atom": -7}, "measured": ["Measured on Ca3Ga2P4 (monoclinic, C2/c): density 3.174 g/cm³ (single crystal, 200 K, X-ray density)."], "structure": {"cell": {"a": 6.474, "b": 15.304, "c": 4.01}, "sites": [["Ca", "2a", 0, 0, 0], ["Ca", "4g", 0.2856, 0.1974, 0], ["Ga", "4g", 0.1304, 0.4148, 0], ["P", "4g", 0.2333, 0.5654, 0], ["P", "4g", 0.2507, 0.836, 0]], "relaxed_in": "r²SCAN", "before_relaxation": {"source": "a calculated one from the Alexandria database", "space_group": "Pnnm", "cell": {"a": 6.485, "b": 15.362, "c": 4.038}, "sites": [["Ca", "2a", 0, 0, 0], ["Ca", "4g", 0.2861, 0.1973, 0], ["Ga", "4g", 0.1309, 0.4146, 0], ["P", "4g", 0.2353, 0.566, 0], ["P", "4g", 0.2484, 0.8354, 0]]}}, "notes_on_the_results": {"notes": ["Through its 6 P, Ca1 shares faces with 2 Ca, edges with 2 Ca and 4 Ga, and corners with 10 Ca (Ca–P–Ca 124 to 141°) and 4 Ga. Through its 6 P, Ca2 shares a face with 1 Ca, edges with 6 Ca and 3 Ga, and corners with 7 Ca (Ca–P–Ca 124 to 162°) and 6 Ga. Through its 4 P, Ga shares edges with 5 Ca and 1 Ga, and corners with 8 Ca and 2 Ga (Ga–P–Ga 109°).", "Another structure of this formula, one from the Materials Project in space group C2/c, lies 4 meV per atom above the crystal, which counts as a tie, and has nearly the same volume.", "No moments survive from a start with parallel spins.", "The band gap is direct, at Γ.", "At its size, the gap in r²SCAN is typically 20 to 40% too narrow, by our tests, and can be under half the real one."]}, "run_times": {"relaxation_and_ground_state": ["The learned potential PET-MAD, first guess at the structure, which DFT may not use (18 atoms): 12 s on 4 vCPUs (AMD EPYC).", "r²SCAN single point, 2 runs (18 atoms): 19 s (24 k-points, spin-polarised) and 31 s (100 k-points) on 4 vCPUs (AMD EPYC).", "r²SCAN relaxation (18 atoms, 48 k-points, 4 steps): 13 s on 16 vCPUs (AMD EPYC).", "r²SCAN single point with band energies (18 atoms, 56 k-points, bands at 94 k-points): 20 s on 16 vCPUs (AMD EPYC).", "r²SCAN single point with band energies (18 atoms, 56 k-points, bands at 4 k-points): 21 s on 4 vCPUs (AMD EPYC).", "Together these used 14 vCPU-minutes."]}}